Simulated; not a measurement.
{"formula": "Ba3ThSe5S2", "space_group": "Imm2", "property": "refractive index and optical absorption", "method": {"name": "r²SCAN+rVV10 by independent particles, moved to HSE06's gap, without excitons, local fields, phonons or spin–orbit coupling", "program": "dft", "known_error": "In our tests on 54 crystals with direct gaps over 1.2 eV, it missed the refractive index measured below the gap by 3% on average, while Abbe numbers were about a quarter too high, and absorption near the edge was often only half the measured."}, "notes": ["Local fields, which are strong in a molecule or a molecular ion, would lower the index most along its bonds, and can halve the birefringence.", "The onsets share the error of HSE06's gap. In our tests on 150 semiconductors to which it gave 1 to 4 eV, HSE06 missed the measured gap by 0.3 eV on average, and was up to about 1 eV too narrow in ionic ones.", "Coordinates of k are in the reciprocal axes of the conventional cell.", "The remaining notes are on the crystal's structure and ground state.", "The gap in r²SCAN+rVV10 is typically 20 to 30% too narrow, by our tests."], "caution": "Some of these results are doubtful; see the notes after them.", "values": {"refractive_index_at_long_wavelengths": 2.37, "electronic_permittivity": 5.6, "refractive_index_at_589_nm": 2.52, "refractive_index_at_589_nm_by_polarisation": {"along a": 2.51, "along b": 2.58, "along c": 2.47}, "birefringence_at_long_wavelengths": 0.103, "birefringence_at_589_nm": 0.109, "abbe_number": null, "onset_of_direct_absorption_at_1_per_μm_eV": 2.74, "onset_above_band_gap_eV": 0.26, "onset_of_direct_absorption_at_10_per_μm_eV": 3.71, "direct_absorption_at_589_nm_per_μm": 0, "efficiency_of_an_ideal_solar_cell_0.5_μm_thick_by_direct_absorption_percent": 7.4}, "structure": {"cell": {"a": 5.818, "b": 12.45, "c": 9.342}, "sites": [["Ba", "2a", 0, 0, 0], ["Ba", "4d", 0, 0.2625, 0.2986], ["Th", "2b", 0, 0.5, 0.92], ["Se", "2a", 0, 0, 0.3603], ["Se", "4d", 0, 0.2652, 0.9537], ["Se", "4d", 0, 0.4046, 0.6177], ["S", "4c", 0.3196, 0, 0.7088]], "relaxed_in": "r²SCAN+rVV10", "starting_structure": "a calculated one, made by putting other elements into a structure from the Materials Project or the Crystallography Open Database and relaxing it with the learned potential PET-OMat"}, "ground_state": {"method": "r²SCAN+rVV10", "program": "dft", "energy_above_hull_meV_per_atom": 33, "magnetic_order": "none"}, "notes_on_the_results": {"notes": ["Every transition is moved up by 0.71 eV, which makes the least direct gap 2.62 eV, as in HSE06. The band gap in HSE06 is 2.48 eV, and without phonons nothing is absorbed between the two.", "The transition across r²SCAN+rVV10's least direct gap, at a point near k = (0.5, 0, 0), is forbidden or nearly so: its Kane energy 2|p|²/m is under 0.01 eV. The first transition at that point whose mean Kane energy is 1 eV or more lies 1.91 eV higher.", "Some polarisation reaches 1 per μm at 2.71 eV, and at 2.90 eV all of them do, a spread of 0.19 eV. By axis, it is first reached at 2.90 eV along a, 2.88 eV along b and 2.71 eV along c.", "Up to 10 eV, the mean ε₂, smoothed by 0.1 eV, has peaks of 6.8 at 4.7 eV and 11 at 6.7 eV.", "The mean index rises by 0.1565 from 656 to 486 nm, for an Abbe number of 9.7, which doesn't count, since the crystal absorbs at or near those wavelengths.", "Sunlight (AM1.5G) offers 6.4 mA/cm² above the band gap of 2.48 eV, of which a film 500 nm thick on a mirror, with no reflection at its front, absorbs 3.7 by direct transitions. With only the radiative loss of a perfect absorber with that gap, a film's efficiency would be 7.4%.", "Spin–orbit coupling, which is left out, narrows the least direct gap by 0.05 eV, and may move the onsets by as much."]}, "run_times": {"this_property": ["HSE06 single point with band energies (11 atoms, 32 k-points, bands at 2 k-points): 34 s on 16 vCPUs (Intel Xeon).", "r²SCAN+rVV10 single point with independent-particle optics (11 atoms, 45 k-points, 154 bands, k·p interpolation between the k-points): 2.2 min on 4 vCPUs (Intel Xeon).", "r²SCAN+rVV10 single point with independent-particle optics (11 atoms, 45 k-points, 1 k-point for the optics, 49 empty bands): 1.7 min on 4 vCPUs (Intel Xeon).", "Together these used 25 vCPU-minutes."]}}